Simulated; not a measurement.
{"formula": "Sr2ScMoO6", "space_group": "P2_1/c", "property": "phonon spectrum", "method": {"name": "harmonic phonons by finite displacements in r²SCAN+U", "program": "The DFT code for the forces and phonopy 4.13 for the interpolation, with our own scripts for the force constants and sums", "known_error": "In our tests of r²SCAN on magnetic insulators, mostly with a U, the highest optical frequency at Γ, without any longitudinal shift, was typically 1% from the measured one and at worst 35% (17 crystals), and the entropy, which lacks the spins' part, up to 22% too low (4)."}, "notes": ["The force constants are from frozen waves at 8 distinct wavevectors, on a superlattice that is at least 11 Å across.", "The LO–TO splitting is from Born charges and ε∞ found by perturbation theory with PBEsol+U, on the crystal as relaxed in PBEsol+U, with a U of 4.38 eV on Mo, so the longitudinal modes and the highest frequency are less sure than the rest.", "The sums over the modes are given whether or not the crystal survives to each temperature, and leave out anharmonicity, thermal expansion and the spins' part.", "An instability between the calculated wavevectors could be missed, as could a weak one to a uniform strain.", "The Debye temperature is that of a Debye spectrum with the same mean frequency, and can lie far from the usual one, which rests on the sound waves.", "The dispersion's lines are in the reciprocal axes of the conventional cell, and run from Γ up to the wave that doubles the primitive cell. A point with * is interpolated, which is least sure for the lowest branches, and can make a real mode imaginary. At ζ = 0 the longitudinal modes have their shift for that direction.", "Wavevectors q are in the reciprocal axes of the conventional cell.", "The remaining notes are on the crystal's structure and ground state.", "The gap in r²SCAN+U may be too narrow, but a U on Mo or W can also open a gap in a crystal that is really a metal.", "r²SCAN+U can choose the wrong magnetic order, or give one to a crystal that really has none.", "A U can give moments to a compound with one d electron that really has none, as it does the metal SrVO₃, and VO₂, whose ions really pair."], "values": {"has_imaginary_modes": false, "highest_frequency_cm-1": 810, "optical_frequencies_at_gamma_cm-1": [89, 90, 96, 99, 102, 103, 112, 118, 134, 137, 140, 142, 142, 147, 154, 156, 168, 170, 210, 210, 221, 225, 230, 255, 260, 263, 265, 281, 282, 286, 287, 293, 295, 325, 326, 365, 366, 366, 379, 398, 402, 411, 419, 425, 465, 528, 530, 535, 539, 542, 554, 563, 568, 579, 700, 780, 810], "frequencies_at_zone_boundary_cm-1": {"q = (0, 0, 1/2)": [67, 67, 75, 75, 104, 104, 110, 110, 116, 116, 123, 123, 133, 133, 153, 153, 155, 155, 166, 166, 190, 190, 223, 223, 228, 228, 242, 242, 263, 263, 283, 283, 295, 295, 311, 311, 337, 337, 352, 352, 396, 396, 411, 411, 415, 415, 453, 453, 535, 535, 536, 536, 564, 564, 569, 569, 704, 704, 798, 798], "q = (1/2, 1/2, 1/2)": [76, 76, 80, 80, 105, 105, 111, 111, 112, 112, 126, 126, 140, 140, 144, 144, 163, 163, 179, 179, 238, 238, 241, 241, 251, 251, 262, 262, 273, 273, 289, 289, 296, 296, 307, 307, 312, 312, 337, 337, 404, 404, 417, 417, 423, 423, 464, 464, 520, 520, 532, 532, 569, 569, 574, 574, 731, 731, 774, 774], "q = (1/2, 0, 0)": [79, 83, 83, 92, 99, 101, 102, 105, 110, 114, 118, 122, 143, 146, 164, 165, 176, 185, 186, 190, 206, 216, 216, 224, 229, 231, 282, 285, 288, 292, 292, 296, 306, 310, 312, 320, 327, 344, 346, 355, 363, 364, 374, 378, 447, 447, 447, 450, 532, 532, 541, 544, 549, 558, 578, 582, 770, 771, 775, 775], "q = (1/2, 0, 1/2)": [83, 83, 90, 90, 98, 98, 104, 104, 111, 111, 129, 129, 148, 148, 153, 153, 174, 174, 178, 178, 205, 205, 218, 218, 237, 237, 267, 267, 277, 277, 293, 293, 306, 306, 330, 330, 341, 341, 345, 345, 362, 362, 384, 384, 447, 447, 454, 454, 523, 523, 538, 538, 558, 558, 577, 577, 764, 764, 775, 775], "q = (0, 1/2, 1/2)": [84, 84, 87, 87, 99, 99, 103, 103, 115, 115, 118, 118, 161, 161, 164, 164, 185, 185, 185, 185, 213, 213, 225, 225, 253, 253, 269, 269, 290, 290, 293, 293, 302, 302, 321, 321, 354, 354, 355, 355, 368, 368, 375, 375, 436, 436, 437, 437, 530, 530, 543, 543, 557, 557, 585, 585, 768, 768, 770, 770], "q = (1/2, 1/2, 0)": [87, 87, 90, 90, 97, 97, 99, 99, 116, 116, 121, 121, 152, 152, 159, 159, 180, 180, 193, 193, 202, 202, 236, 236, 256, 256, 263, 263, 270, 270, 283, 283, 311, 311, 322, 322, 353, 353, 359, 359, 366, 366, 375, 375, 445, 445, 464, 464, 530, 530, 540, 540, 567, 567, 574, 574, 743, 743, 771, 771], "q = (0, 1/2, 0)": [88, 88, 94, 94, 96, 96, 104, 104, 111, 111, 128, 128, 156, 156, 166, 166, 175, 175, 182, 182, 190, 190, 224, 224, 252, 252, 269, 269, 273, 273, 300, 300, 312, 312, 320, 320, 327, 327, 363, 363, 375, 375, 379, 379, 436, 436, 447, 447, 523, 523, 542, 542, 559, 559, 581, 581, 758, 758, 773, 773]}, "dispersion_cm-1": {"(ζ, 0, 0)": {"ζ = 0": [0, 0, 0, 89, 90, 98, 99, 102, 103, 112, 118, 134, 137, 140, 142, 143, 154, 154, 167, 168, 170, 210, 221, 224, 225, 241, 255, 259, 265, 265, 281, 286, 287, 289, 293, 325, 326, 357, 365, 366, 379, 398, 402, 411, 419, 425, 430, 465, 528, 535, 539, 542, 542, 554, 563, 579, 700, 720, 780, 810], "ζ = 1/4*": [59, 67, 87, 89, 98, 101, 104, 113, 116, 117, 120, 130, 142, 142, 148, 150, 157, 159, 173, 186, 193, 208, 217, 219, 230, 238, 255, 262, 273, 278, 288, 291, 299, 302, 311, 332, 334, 339, 347, 352, 371, 385, 386, 398, 427, 442, 445, 462, 524, 531, 538, 540, 550, 557, 573, 580, 729, 736, 782, 803], "ζ = 1/2": [79, 83, 83, 92, 99, 101, 102, 105, 110, 114, 118, 122, 143, 146, 164, 165, 176, 185, 186, 190, 206, 216, 216, 224, 229, 231, 282, 285, 288, 292, 292, 296, 306, 310, 312, 320, 327, 344, 346, 355, 363, 364, 374, 378, 447, 447, 447, 450, 532, 532, 541, 544, 549, 558, 578, 582, 770, 771, 775, 775]}, "(0, ζ, 0)": {"ζ = 0": [0, 0, 0, 89, 90, 96, 99, 102, 112, 114, 118, 134, 137, 140, 142, 147, 154, 156, 157, 168, 170, 210, 211, 225, 230, 237, 255, 260, 263, 279, 282, 285, 286, 287, 295, 325, 326, 365, 366, 366, 379, 398, 402, 411, 412, 419, 425, 467, 529, 530, 535, 542, 554, 557, 568, 579, 700, 715, 780, 810], "ζ = 1/4*": [53, 59, 80, 84, 99, 103, 106, 108, 111, 116, 121, 125, 145, 151, 151, 157, 161, 163, 165, 167, 188, 215, 221, 223, 239, 243, 256, 264, 267, 283, 284, 292, 294, 302, 313, 316, 342, 344, 351, 356, 378, 392, 400, 404, 407, 423, 442, 463, 524, 528, 542, 545, 553, 555, 568, 586, 722, 730, 775, 804], "ζ = 1/2": [88, 88, 94, 94, 96, 96, 104, 104, 111, 111, 128, 128, 156, 156, 166, 166, 175, 175, 182, 182, 190, 190, 224, 224, 252, 252, 269, 269, 273, 273, 300, 300, 312, 312, 320, 320, 327, 327, 363, 363, 375, 375, 379, 379, 436, 436, 447, 447, 523, 523, 542, 542, 559, 559, 581, 581, 758, 758, 773, 773]}, "(0, 0, ζ)": {"ζ = 0": [0, 0, 0, 89, 90, 96, 99, 102, 103, 112, 118, 137, 137, 140, 142, 143, 153, 154, 166, 168, 170, 210, 211, 221, 225, 230, 255, 259, 265, 271, 281, 286, 287, 293, 295, 322, 325, 357, 366, 366, 379, 398, 402, 406, 419, 425, 426, 465, 528, 533, 539, 542, 554, 563, 567, 579, 687, 700, 780, 810], "ζ = 1/4*": [38, 41, 69, 85, 97, 100, 101, 104, 106, 117, 118, 132, 133, 134, 143, 151, 153, 154, 162, 172, 192, 200, 214, 222, 228, 229, 246, 246, 264, 266, 274, 284, 292, 298, 304, 327, 331, 344, 358, 359, 386, 400, 404, 407, 417, 422, 434, 465, 529, 534, 538, 541, 558, 564, 566, 576, 694, 704, 785, 808], "ζ = 1/2": [67, 67, 75, 75, 104, 104, 110, 110, 116, 116, 123, 123, 133, 133, 153, 153, 155, 155, 166, 166, 190, 190, 223, 223, 228, 228, 242, 242, 263, 263, 283, 283, 295, 295, 311, 311, 337, 337, 352, 352, 396, 396, 411, 411, 415, 415, 453, 453, 535, 535, 536, 536, 564, 564, 569, 569, 704, 704, 798, 798]}}, "density_of_states": {"bin_width_cm-1": 50, "percent_of_modes": [0, 9, 13, 13, 8, 11, 10, 8, 5, 3, 7, 7, 0, 0, 2, 4, 0]}, "mean_frequency_cm-1": 315, "mean_frequency_by_element_cm-1": {"Sr": 125, "Sc": 297, "Mo": 262, "O": 390}, "debye_temperature_of_the_mean_frequency_K": 604, "widest_gap_cm-1": 100, "branch_groups": [{"branches": 48, "range_cm-1": [0, 467], "kinetic_energy_percent": {"O": 51, "Sr": 25, "Sc": 12, "Mo": 12}}, {"branches": 8, "range_cm-1": [520, 587], "kinetic_energy_percent": {"O": 95}}, {"branches": 4, "range_cm-1": [687, 810], "kinetic_energy_percent": {"O": 95}}], "zero_point_energy_meV_per_atom": 58.6, "vibrational_free_energy_meV_per_atom": {"50 K": 58, "100 K": 57, "200 K": 46, "298 K": 27, "600 K": -69, "1000 K": -252}, "vibrational_entropy_J_per_K_mol_atoms": {"50 K": 1.5, "100 K": 5.8, "200 K": 14.8, "298 K": 22.1, "600 K": 37.5, "1000 K": 49.8}, "isochoric_heat_capacity_J_per_K_mol_atoms": {"50 K": 3.6, "100 K": 9.3, "200 K": 16.6, "298 K": 20.1, "600 K": 23.5, "1000 K": 24.4}, "isochoric_specific_heat_at_298_K_J_per_g_K": 0.487, "mean_on_site_force_constant_N_per_m": {"Sr": 99, "Sc": 262, "Mo": 502, "O": 176}, "rms_displacement_along_one_axis_at_298_K_Å": {"Sr": 0.087, "Sc": 0.061, "Mo": 0.054, "O": 0.09}, "rms_displacement_along_one_axis_at_0_K_Å": {"Sr": 0.042, "Sc": 0.039, "Mo": 0.03, "O": 0.06}, "rms_displacement_by_axis_at_298_K_Å": {"Sr": {"a": 0.086, "b": 0.091, "c": 0.084}, "Sc": {"a": 0.061, "b": 0.062, "c": 0.061}, "Mo": {"a": 0.054, "b": 0.055, "c": 0.054}, "O": {"a": 0.087, "b": 0.092, "c": 0.089}}}, "structure": {"cell": {"a": 5.652, "b": 5.655, "c": 9.889, "beta": 125.17}, "sites": [["Sr", "4e", 0.2508, 0.0213, 0.7517], ["Sc", "2a", 0, 0, 0], ["Mo", "2d", 0.5, 0, 0.5], ["O", "4e", 0.2085, 0.2055, 0.4759], ["O", "4e", 0.2591, 0.7212, 0.4725], ["O", "4e", 0.3063, 0.008, 0.255]], "relaxed_in": "r²SCAN+U (U = 2.7 eV on Mo)", "starting_structure": "a calculated one from the Alexandria database"}, "ground_state": {"method": "r²SCAN+U", "program": "dft", "energy_above_hull_meV_per_atom": 0, "magnetic_order": "ferromagnetic"}, "notes_on_the_results": {"notes": ["The optical frequencies at Γ are without the shift of the longitudinal modes, which takes none above the highest.", "The zone's boundary is listed only where a wave doubles the cell. The softest mode there has 65% of its kinetic energy on Sr, 15% on Mo and 13% on O, and moves the atoms mostly along b. Sr moves furthest.", "The forces are those of its calculated ferromagnetic order at 0 K."]}, "run_times": {"this_property": ["r²SCAN+U single point, 145 runs (spin-polarised): from 38 s (20 atoms, 256 k-points) to 6.1 min (40 atoms, 128 k-points) on 16 vCPUs (AMD EPYC), summing to 7.4 h.", "PBEsol+U single point, 4 runs (20 atoms, spin-polarised): from 12 s to 15 s (both of those: 36 k-points) on 4 vCPUs (AMD EPYC), summing to 52 s.", "PBEsol+U single point, 2 runs (20 atoms, spin-polarised): 14 s (150 k-points) and 19 s (192 k-points) on 16 vCPUs (AMD EPYC).", "PBEsol+U search for the lowest filling of the orbitals, 2 runs (20 atoms, 12 k-points, spin-polarised, light settings): 14 s to 2.4 min each on 4 vCPUs (AMD EPYC).", "PBEsol+U relaxation (20 atoms, 72 k-points, spin-polarised, 8 steps): 25 s on 16 vCPUs (AMD EPYC).", "PBEsol+U single point with band energies, 3 runs (20 atoms, 150 k-points, spin-polarised): from 15 s (bands at 10 k-points) to 30 s (bands at 166 k-points) on 16 vCPUs (AMD EPYC), summing to 65 s.", "PBEsol+U DFPT permittivity and Born charges with their ground state (20 atoms, 150 k-points, further k-points of its own for the field's response, spin-polarised): 2.8 min on 16 vCPUs (AMD EPYC).", "phonopy, phonon spectrum and thermal properties from given force constants (20 atoms): 6 s on 4 vCPUs (AMD EPYC).", "phonopy, phonon density of states from given force constants (20 atoms): 3 s on 4 vCPUs (AMD EPYC).", "phonopy, phonon dispersion from given force constants (20 atoms): 2 s on 4 vCPUs (AMD EPYC).", "Together these used 120 vCPU-hours."]}}